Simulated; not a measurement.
{"formula": "K4Cu3F10", "space_group": "I4/mmm", "property": "Bader charges", "method": {"name": "r²SCAN+U (U = 3 eV on Cu), with Bader's analysis of the density", "program": "our DFT code", "known_error": "In our tests on over 100 crystals, our DFT code's and VASP's mean charges of an element differed by 0.01 e in the median, and by about 0.3 e at most, in perchlorates, where our DFT code's match a calculation with all the electrons."}, "notes": ["A Bader charge is not an oxidation state: in a salt it's usually smaller, and in an alloy it also counts how the atoms share the space.", "Our own script averages the atoms' charges, and gives any maximum of the density on a bond between two like atoms of a non-metal or metalloid to those atoms.", "The remaining notes are on the crystal's structure and ground state.", "In our tests on five chlorides and bromides, the gap in r²SCAN with a U was up to 1.5 eV too narrow. We have tested no fluoride, whose gap may be several eV too narrow.", "r²SCAN+U can choose the wrong magnetic order, or give one to a crystal that really has none."], "caution": "The crystal's structure or ground state is in some doubt; see the notes after the results.", "values": {"mean_charges_e": {"K": 0.89, "Cu": 1.45, "F": -0.79}, "mean_basin_volumes_Å3": {"K": 18.2, "Cu": 8.5, "F": 13.8}}, "structure": {"cell": {"a": 4.137, "c": 27.82}, "sites": [["K", "4e", 0, 0, 0.3004], ["K", "4e", 0, 0, 0.4323], ["Cu", "2a", 0, 0, 0], ["Cu", "4e", 0, 0, 0.1381], ["F", "4c", 0, 0.5, 0], ["F", "4e", 0, 0, 0.0688], ["F", "4e", 0, 0, 0.2062], ["F", "8g", 0, 0.5, 0.1367]], "relaxed_in": "r²SCAN+U (U = 3 eV on Cu)", "starting_structure": "a calculated one from the Alexandria database"}, "ground_state": {"method": "r²SCAN+U", "program": "our DFT code", "energy_above_hull_meV_per_atom": 21, "magnetic_order": "antiferromagnetic"}, "notes_on_the_results": {"notes": ["The remaining notes are on the crystal's structure and ground state.", "Learned potentials relaxed some other structures of this formula and put them higher, and DFT didn't calculate them, so one may still be lower.", "In its magnetic order, a distortion strains the crystal by up to 0.4%, which is averaged out in the structure that is given."]}, "run_times": {"this_property": ["Our DFT code, r²SCAN+U single point with Bader charges (34 atoms, 196 k-points, spin-polarised): 1.7 min on 16 vCPUs (Intel Xeon)."]}}